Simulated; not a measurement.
{"formula": "OsBr5Cl", "space_group": "P-1", "property": "magnetic ground state among collinear orders", "method": {"name": "r²SCAN+rVV10", "program": "dft", "known_error": "On insulators without a U in our tests, it told rightly whether a magnet has a net moment or is an antiferromagnet in 124 of 135, missed measured ordered moments by 0.4 μB on average, and gave an order to 9 of 22 that really have none. Its competing phases and elements may have used any of our builds. Put on one zero, their energies agreed within 0.13 meV per atom in nine of ten, but about one magnetic run in fifty ended in another state."}, "notes": ["The moments are spins alone, and a site's is that within a sphere whose radius is about 0.4 of its atom's shortest bond. That holds only a third to three quarters of a 4d or 5d ion's spin.", "A label such as Os1 counts that element's sites, in the structure's order.", "The values with spin–orbit coupling rest on a further run, with no atom moved and the spins started along c. All the others leave it out.", "The ground state's two gaps alone don't show whether spin–orbit coupling has inverted the bands.", "Without a U, the gap in r²SCAN+rVV10 of a compound with moments on an open d shell can be several times too narrow.", "The magnetic orders were compared without spin–orbit coupling, which is strong on Os, and can change which is lowest."], "caution": "Some of these results are doubtful; see the notes after them.", "values": {"magnetic_order": "antiferromagnetic", "kind_of_order_is_decided_in_this_method": true, "net_moment_μB_per_formula_unit": 0.0, "site_moments_μB": {"Os1": [1.43, -1.43], "Os2": [0.67, -0.67], "Br2": [0.15, -0.15], "Br3": [0.03, -0.03], "Br5": [0.05, -0.05], "Cl": [0.15, -0.15]}, "with_spin_orbit": {"sizes_of_spin_moments_μB": {"Os": {"from": 0.63, "to": 1.34}}}, "without_it_on_the_same_k_points": {"sizes_of_spin_moments_μB": {"Os": {"from": 0.67, "to": 1.43}}}, "list_of_orders": [{"order": "the ground state's order (spins opposed in none of the Os1–Os2 pairs at 4.54 Å, all at 6.60 Å, all of the Os1–Os1 pairs at 6.71 Å and none at 7.48 Å)", "energy_meV_per_magnetic_atom": -10.4}, {"order": "spins opposed in none of the Os1–Os2 pairs at 4.54 Å, all at 6.60 Å, all of the Os1–Os1 pairs at 6.71 Å and all at 7.48 Å", "energy_meV_per_magnetic_atom": -8.8}, {"order": "spins opposed in half of the Os1–Os2 pairs at 4.54 Å, half at 6.60 Å, all of the Os1–Os1 pairs at 6.71 Å and all at 7.48 Å", "energy_meV_per_magnetic_atom": -2.9}, {"order": "spins opposed in all of the Os1–Os2 pairs at 4.54 Å, all at 6.60 Å, none of the Os1–Os1 pairs at 6.71 Å and all at 7.48 Å", "energy_meV_per_magnetic_atom": -2.2}, {"order": "parallel spins", "energy_meV_per_magnetic_atom": 0}]}, "structure": {"cell": {"a": 6.71, "b": 7.478, "c": 9.076, "alpha": 103.71, "beta": 112.01, "gamma": 86.77}, "sites": [["Os", "1a", 0, 0, 0], ["Os", "1b", 0, 0, 0.5], ["Br", "2i", 0.0568, 0.1467, 0.2954], ["Br", "2i", 0.181, 0.7214, 0.0687], ["Br", "2i", 0.2177, 0.2602, 0.7143], ["Br", "2i", 0.2952, 0.5307, 0.6101], ["Br", "2i", 0.3331, 0.8318, 0.5221], ["Cl", "2i", 0.3222, 0.1365, 0.053]], "relaxed_in": "r²SCAN+rVV10", "starting_structure": "a calculated one from the Alexandria database"}, "ground_state": {"method": "r²SCAN+rVV10", "program": "dft", "energy_above_hull_meV_per_atom": 70}, "notes_on_the_results": {"notes": ["By their coarse meshes of k-points, the list's energies can be several meV off.", "Spins are parallel out to 4.54 Å, and opposed in all of the Os1–Os2 pairs at 6.54 Å and in all of the Os1–Os1 pairs at 6.71 Å. The spins form alternating (100) layers, 6.2 Å apart.", "This is the lowest state found from 18 collinear starts. The list's distances and energies, per Os, are from rougher runs with fewer k-points, on the structure relaxed from parallel spins. With the two compared states relaxed and with the full k-points, this state lies 11.1 meV per Os below parallel spins. The list leaves out further states, from −1.8 up."]}}